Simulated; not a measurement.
{"formula": "Ba5CaTe6", "space_group": "C2/m", "property": "band gap", "method": {"name": "HSE06, without phonons or spin–orbit coupling, but for the values that name the coupling", "program": "dft", "known_error": "In our tests on 150 semiconductors to which it gave 1 to 4 eV, HSE06 missed the measured gap by 0.3 eV on average, and was up to about 1 eV too narrow in ionic ones."}, "notes": ["HSE06's band edges were sought on its k-mesh, at points where the ground state's bands lie at or near their edges, and where its own levels pointed to a narrower gap. So a place that symmetry doesn't fix is usually taken from those bands, and is only rough.", "The change that spin–orbit coupling makes to the gap is from HSE06 made self-consistent with it.", "In our tests on 16 gaps under 4 eV, HSE06 with the coupling was 0.2 eV narrower than measured on average, and it can be 1 eV narrower in an ionic crystal.", "Coordinates of k are in the reciprocal axes of the conventional cell."], "values": {"band_gap_eV": 2.27, "gap_type": "indirect", "valence_top_at": "Γ", "conduction_bottom_at": "zone-boundary point k = (0.5, 0.5, −0.5)", "least_direct_gap_eV": 2.69, "least_direct_gap_at": "near k = (0, 0.87, 0)", "band_gap_with_spin_orbit_eV": 1.98, "least_direct_gap_with_spin_orbit_eV": 2.47}, "structure": {"cell": {"a": 8.469, "b": 14.666, "c": 8.464, "beta": 109.54}, "sites": [["Ba", "2a", 0, 0, 0], ["Ba", "4g", 0, 0.3306, 0], ["Ba", "4h", 0, 0.1658, 0.5], ["Ca", "2d", 0, 0.5, 0.5], ["Te", "4i", 0.2625, 0, 0.7427], ["Te", "8j", 0.2396, 0.3404, 0.7407]], "relaxed_in": "r²SCAN+rVV10", "starting_structure": "a calculated one from the Alexandria database"}, "ground_state": {"method": "r²SCAN+rVV10", "program": "dft", "energy_above_hull_meV_per_atom": 24, "band_gap_eV": 1.88, "band_gap_with_spin_orbit_eV": 1.62, "magnetic_order": "none"}, "run_times": {"this_property": ["HSE06 single point with band energies, 2 runs (12 atoms): 20 s (8 k-points, bands at 1 k-point) and 49 s (3×3×3 k-mesh, bands at 5 k-points) on 16 vCPUs (AMD EPYC).", "HSE06+SOC single point with band energies (12 atoms, 8 k-points, bands at 1 k-point): 1.8 min on 32 vCPUs (AMD EPYC).", "Together these used 77 vCPU-minutes."]}}